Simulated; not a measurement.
{"material": "amorphous Al₂Mg₂O₅ on Si₃Ge", "family": "amorphous insulators on silicon, germanium and other cubic channels", "design": {"channel": "Si3Ge", "host": "Mg", "guest": "Al", "share": 0.5, "nitrogen": 0}, "what": "one periodic stack of amorphous Al₂Mg₂O₅ and Si₃Ge(001), with two interfaces", "formula": "Al32Mg32Ge24O96Si64", "method": "A stack is periodic, with two abrupt interfaces on Si₃Ge(001), and has no native oxide, interlayer, hydrogen or fixed charge. The insulator has just enough extra anions to take the electrons of the faces' cut bonds. The channel is an unstrained, ordered cell of eight atoms, and not a random alloy. The insulator was melted and quenched between the faces by the learned potential PET-MAD, with every mass set to 25 u, under restraints that keep the channel whole, its back bonds free of anions, the anions apart and the film unpolarised. Then r²SCAN relaxed it for up to about eight steps at one k-point, with the channel's inner planes held, and lined up the two sides by the potentials at their atoms. The insulator's edges are medians over 6 cells of the glass alone, which PET-MAD quenched and r²SCAN relaxed. They are from PBE0 with 1/ε∞ of exact exchange, in one snapshot of PET-MAD's zero-point and 300 K vibrations. The channel's edges are HSE06's at r²SCAN's lattice, with the valence edge raised as spin–orbit coupling raises r²SCAN's. The code is our DFT code, but for the channel's lattice and spin–orbit shift and the glass's ε∞, which are VASP's.", "check_against_measurements": {"summary": "This method failed its check, against internal photoemission from one group on 12 channels and photoemission from seven groups on silicon. Between channels, a change in the insulator's conduction edge over the channel's valence edge was 0.68 eV off (root mean square), where 0.5 was allowed and predicting no change gives 0.70. A change of insulator was 0.69 eV off for electrons, against 0.64, and 0.87 for holes, against 0.92. Without silica, both were about twice as far off as predicting no change. Against internal photoemission, the conduction edges of insulators other than silica lay 0.5 eV too low on silicon, on average, and 0.5 eV too high on germanium. Barriers for holes were 0.7 eV too high on average, and Al₂O₃'s and HfO₂'s on silicon 0.9 to 2.3 eV too high. Nine of the alloy channels weren't compared, SiGe among them. The channel's gap, which the barrier for electrons subtracts, is unchecked, as are the density, the permittivity and the bonds.", "properties": {}}, "caveats": ["The potential feels no long-range field, and it sets where the ions near the interface end up, and so the interface's dipole. Melting eight pairs again in r²SCAN moved their mean barriers by up to 0.7 eV, and the standard errors leave that out.", "A stack has a gap if r²SCAN gives it over 0.3 eV at its one k-point. The others are averaged in, and the mean is unsound if they are the majority.", "By our own rule, a cell is partly crystallised if its cations' strongest Bragg peak is over half a perfect crystal's. Glassy ones have 0.15 to 0.4 of it, and some lie between.", "The hybrid's gaps of these glasses can miss those of real films by about 2 eV either way. Silica's is 9.9 eV against a measured 8.9 (Afanas'ev and Stesmans, 2000)."], "against_photoemission": "This very pair wasn't compared. In the check's Al₂O₃ on Si, the insulator's conduction edge over the channel's valence edge is 1.37 eV below the median of 4 series of measurements (whose values span 0.6 eV), and the barrier for holes is 1.87 eV above the median of 6 series of measurements (whose values span 1.0 eV). In the check's Al₂Hf₂O₇ on Si, the insulator's conduction edge over the channel's valence edge is 0.76 eV below one group's measured value, and the barrier for holes is 1.77 eV above one group's measured value. In the check's AlLaO₃ on Si, the insulator's conduction edge over the channel's valence edge is within 0.1 eV of one group's measured value, and the barrier for holes is 0.36 eV above what follows from that group's gap of the insulator. In the check's MgO on Si, the insulator's conduction edge over the channel's valence edge is 0.80 eV below one group's measured value, and the barrier for holes is 0.31 eV above what follows from that group's gap of the insulator. This design may miss by another amount.", "this_stack": {"electron_barrier_ev": 1.646, "hole_barrier_ev": 4.029, "r2scan_gap_at_one_k_point_ev": 1.054}, "mean_of_all_stacks": {"electron_barrier_ev": 1.688, "hole_barrier_ev": 3.988, "percent_with_a_gap": 100.0}, "partly_crystallised": false, "strongest_bragg_peak_of_the_cations": 0.194, "mean_atom_of_the_channel_faces": {"bonds_to_insulator_anions": 2.0, "bonds_to_insulator_cations": 0.125, "bonds_along_the_face": 0.0, "share_with_under_four_bonds": 0.0}, "largest_force_left_ev_angstrom": 0.042, "quench_ps": 13.8, "structure_from_learned_potential": {"lattice_angstrom": [[10.99, 0.0, 0.0], [0.0, 10.99, 0.0], [0.0, 0.0, 31.43]], "sites_fractional": [["Si", 0.0312, 0.0273, 0.4444], ["Si", 0.2434, 0.2265, 0.4443], ["Si", 0.011, 0.5469, 0.4458], ["Si", 0.249, 0.7173, 0.4399], ["Si", 0.5133, 0.0297, 0.4355], ["Si", 0.7339, 0.2242, 0.4381], ["Si", 0.5227, 0.5306, 0.436], ["Si", 0.7201, 0.7385, 0.4306], ["Ge", 0.1168, 0.3767, 0.4051], ["Si", 0.374, 0.1352, 0.3932], ["Ge", 0.1318, 0.8728, 0.401], ["Si", 0.3775, 0.621, 0.3911], ["Ge", 0.6285, 0.3751, 0.3968], ["Si", 0.8841, 0.1239, 0.3972], ["Ge", 0.6099, 0.8796, 0.3911], ["Si", 0.877, 0.6341, 0.3942], ["Si", 0.0017, 0.2537, 0.3531], ["Ge", 0.2513, 0.9998, 0.3514], ["Si", 0.0037, 0.7562, 0.3514], ["Ge", 0.2441, 0.4918, 0.352], ["Si", 0.5013, 0.255, 0.3501], ["Ge", 0.7542, 0.0011, 0.3507], ["Si", 0.4943, 0.7489, 0.3477], ["Ge", 0.7551, 0.5009, 0.3506], ["Si", 0.1236, 0.1264, 0.306], ["Si", 0.3764, 0.3736, 0.306], ["Si", 0.1236, 0.6264, 0.306], ["Si", 0.3764, 0.8736, 0.306], ["Si", 0.6236, 0.1264, 0.306], ["Si", 0.8764, 0.3736, 0.306], ["Si", 0.6236, 0.6264, 0.306], ["Si", 0.8764, 0.8736, 0.306], ["Si", 0.9986, 0.0014, 0.2632], ["Si", 0.2514, 0.2486, 0.2632], ["Si", 0.9986, 0.5014, 0.2632], ["Si", 0.2514, 0.7486, 0.2632], ["Si", 0.4986, 0.0014, 0.2632], ["Si", 0.7514, 0.2486, 0.2632], ["Si", 0.4986, 0.5014, 0.2632], ["Si", 0.7514, 0.7486, 0.2632], ["Ge", 0.1236, 0.3736, 0.2195], ["Si", 0.3764, 0.1264, 0.2195], ["Ge", 0.1236, 0.8736, 0.2195], ["Si", 0.3764, 0.6264, 0.2195], ["Ge", 0.6236, 0.3736, 0.2195], ["Si", 0.8764, 0.1264, 0.2195], ["Ge", 0.6236, 0.8736, 0.2195], ["Si", 0.8764, 0.6264, 0.2195], ["Si", 0.9986, 0.2486, 0.1748], ["Ge", 0.2514, 0.0014, 0.1748], ["Si", 0.9986, 0.7486, 0.1748], ["Ge", 0.2514, 0.5014, 0.1748], ["Si", 0.4986, 0.2486, 0.1748], ["Ge", 0.7514, 0.0014, 0.1748], ["Si", 0.4986, 0.7486, 0.1748], ["Ge", 0.7514, 0.5014, 0.1748], ["Si", 0.1236, 0.1264, 0.1311], ["Si", 0.3764, 0.3736, 0.1311], ["Si", 0.1236, 0.6264, 0.1311], ["Si", 0.3764, 0.8736, 0.1311], ["Si", 0.6236, 0.1264, 0.1311], ["Si", 0.8764, 0.3736, 0.1311], ["Si", 0.6236, 0.6264, 0.1311], ["Si", 0.8764, 0.8736, 0.1311], ["Si", 0.0083, 0.993, 0.0891], ["Si", 0.2609, 0.238, 0.0888], ["Si", 0.9961, 0.5062, 0.0876], ["Si", 0.2494, 0.7464, 0.0868], ["Si", 0.5009, 0.999, 0.087], ["Si", 0.7493, 0.2493, 0.0902], ["Si", 0.5023, 0.4985, 0.0866], ["Si", 0.7485, 0.7465, 0.0867], ["Ge", 0.1227, 0.3619, 0.0525], ["Si", 0.3851, 0.1197, 0.0396], ["Ge", 0.1216, 0.8657, 0.0394], ["Si", 0.3775, 0.6251, 0.0433], ["Ge", 0.6243, 0.3627, 0.0425], ["Si", 0.8805, 0.123, 0.0526], ["Ge", 0.6133, 0.8625, 0.0424], ["Si", 0.8705, 0.6275, 0.0395], ["Si", 0.9961, 0.2453, 0.0089], ["Ge", 0.2841, 0.9635, 0.9964], ["Si", 0.9545, 0.7845, 0.9954], ["Ge", 0.2572, 0.471, 0.0066], ["Si", 0.4789, 0.2696, 0.994], ["Ge", 0.7548, 0.0031, 0.0093], ["Si", 0.488, 0.7434, 0.9931], ["Ge", 0.7772, 0.4589, 0.9973], ["O", 0.2437, 0.4711, 0.8491], ["O", 0.1803, 0.2733, 0.6664], ["O", 0.0933, 0.6293, 0.5594], ["Mg", 0.7653, 0.0515, 0.6236], ["O", 0.3575, 0.2155, 0.7291], ["O", 0.7206, 0.0834, 0.9627], ["O", 0.8726, 0.1919, 0.6692], ["Al", 0.2092, 0.7327, 0.5772], ["O", 0.0079, 0.5129, 0.7831], ["Mg", 0.7051, 0.2396, 0.9328], ["O", 0.6791, 0.2166, 0.6248], ["O", 0.1506, 0.3102, 0.5519], ["O", 0.906, 0.4034, 0.8418], ["Mg", 0.417, 0.0933, 0.8327], ["Mg", 0.6891, 0.155, 0.8345], ["Al", 0.8908, 0.6706, 0.9015], ["O", 0.3868, 0.8426, 0.9762], ["O", 0.788, 0.0668, 0.7488], ["Al", 0.709, 0.8612, 0.8488], ["O", 0.7667, 0.817, 0.4704], ["O", 0.0507, 0.9634, 0.7859], ["Al", 0.9733, 0.3521, 0.7921], ["Mg", 0.1075, 0.6162, 0.9329], ["Al", 0.6601, 0.9549, 0.7412], ["Mg", 0.5685, 0.0027, 0.5317], ["Mg", 0.5269, 0.3796, 0.5236], ["O", 0.37, 0.9214, 0.8469], ["Mg", 0.0443, 0.352, 0.9336], ["Mg", 0.2852, 0.8612, 0.9015], ["O", 0.733, 0.8551, 0.7054], ["O", 0.7491, 0.0227, 0.5275], ["Mg", 0.1109, 0.0706, 0.9169], ["O", 0.5194, 0.2536, 0.9444], ["O", 0.9007, 0.9414, 0.6083], ["Al", 0.2178, 0.1819, 0.761], ["O", 0.5, 0.4406, 0.7725], ["O", 0.3856, 0.6557, 0.709], ["Mg", 0.5414, 0.6807, 0.6715], ["Mg", 0.3433, 0.8953, 0.5139], ["Al", 0.7961, 0.212, 0.7209], ["O", 0.9652, 0.5133, 0.9192], ["O", 0.839, 0.8937, 0.8149], ["Al", 0.2762, 0.7304, 0.7541], ["Mg", 0.1989, 0.4834, 0.566], ["O", 0.6798, 0.0089, 0.8689], ["Mg", 0.416, 0.4941, 0.8237], ["Mg", 0.0585, 0.1352, 0.6674], ["O", 0.5507, 0.6672, 0.9567], ["Mg", 0.3932, 0.9397, 0.6903], ["Mg", 0.6844, 0.4398, 0.7591], ["O", 0.9119, 0.8004, 0.5401], ["Mg", 0.4783, 0.8021, 0.8198], ["O", 0.1354, 0.2912, 0.794], ["Al", 0.8805, 0.8027, 0.6983], ["O", 0.6537, 0.7276, 0.6113], ["Mg", 0.727, 0.7092, 0.7589], ["O", 0.8896, 0.1619, 0.8199], ["O", 0.7775, 0.2669, 0.4854], ["O", 0.0044, 0.9113, 0.6965], ["Al", 0.4979, 0.3186, 0.8904], ["O", 0.1418, 0.1208, 0.4581], ["O", 0.0868, 0.1012, 0.5968], ["Mg", 0.8233, 0.7795, 0.5977], ["Mg", 0.9723, 0.876, 0.8588], ["O", 0.3277, 0.7461, 0.4827], ["Mg", 0.7933, 0.9772, 0.9185], ["O", 0.4596, 0.9921, 0.4818], ["Al", 0.0309, 0.244, 0.5792], ["O", 0.1394, 0.9309, 0.8706], ["Mg", 0.0341, 0.8486, 0.6404], ["Al", 0.5302, 0.1665, 0.5997], ["Al", 0.4273, 0.5121, 0.5934], ["O", 0.2041, 0.8882, 0.556], ["O", 0.9831, 0.6734, 0.853], ["O", 0.5676, 0.5293, 0.5587], ["O", 0.6411, 0.2766, 0.7183], ["O", 0.9913, 0.3607, 0.6179], ["O", 0.2298, 0.5004, 0.6301], ["O", 0.2451, 0.9952, 0.9442], ["O", 0.8741, 0.2771, 0.9102], ["O", 0.2638, 0.8816, 0.7304], ["O", 0.987, 0.7315, 0.9484], ["Al", 0.8407, 0.9071, 0.5048], ["O", 0.6208, 0.6015, 0.7221], ["Al", 0.7523, 0.1859, 0.5321], ["O", 0.2048, 0.7773, 0.8029], ["O", 0.9121, 0.3604, 0.9924], ["O", 0.9431, 0.5483, 0.4917], ["O", 0.0174, 0.4973, 0.6855], ["O", 0.3198, 0.254, 0.4877], ["O", 0.8628, 0.8969, 0.9837], ["Al", 0.1158, 0.4102, 0.6537], ["O", 0.4583, 0.8262, 0.6483], ["O", 0.2929, 0.0529, 0.6576], ["O", 0.3744, 0.1283, 0.5691], ["Al", 0.1168, 0.9511, 0.7346], ["O", 0.467, 0.4966, 0.4821], ["O", 0.5492, 0.153, 0.7957], ["O", 0.3755, 0.3862, 0.5625], ["O", 0.7764, 0.5735, 0.8793], ["O", 0.1988, 0.4783, 0.9524], ["O", 0.5922, 0.0056, 0.5998], ["O", 0.6445, 0.2819, 0.8744], ["O", 0.5955, 0.2163, 0.5462], ["Mg", 0.5935, 0.3557, 0.6603], ["O", 0.2375, 0.6842, 0.8985], ["Al", 0.5171, 0.1816, 0.7426], ["O", 0.4893, 0.8366, 0.5488], ["O", 0.1602, 0.6522, 0.7264], ["Mg", 0.4609, 0.6582, 0.5188], ["Al", 0.825, 0.2965, 0.6246], ["Mg", 0.2433, 0.6468, 0.67], ["Al", 0.6766, 0.5633, 0.5988], ["Al", 0.9445, 0.6372, 0.5378], ["O", 0.5261, 0.5217, 0.6375], ["Mg", 0.9071, 0.5483, 0.6382], ["Al", 0.4786, 0.5799, 0.7466], ["O", 0.2646, 0.0807, 0.8001], ["Mg", 0.3194, 0.5287, 0.9063], ["O", 0.86, 0.3248, 0.7528], ["O", 0.6198, 0.8542, 0.7827], ["O", 0.9447, 0.0431, 0.8955], ["Mg", 0.1598, 0.6424, 0.8403], ["O", 0.7256, 0.4335, 0.9443], ["O", 0.7539, 0.4437, 0.634], ["Al", 0.2144, 0.3103, 0.8466], ["O", 0.1207, 0.1103, 0.7249], ["O", 0.3674, 0.2571, 0.8618], ["O", 0.0698, 0.1966, 0.9682], ["Mg", 0.2557, 0.0224, 0.5992], ["Al", 0.834, 0.4295, 0.8963], ["O", 0.7555, 0.568, 0.7938], ["O", 0.4534, 0.2488, 0.6429], ["O", 0.9761, 0.9891, 0.4923], ["O", 0.5359, 0.0337, 0.718], ["O", 0.4033, 0.659, 0.7894], ["Al", 0.8995, 0.0219, 0.7902], ["O", 0.185, 0.7715, 0.6302], ["O", 0.8205, 0.815, 0.8932], ["Al", 0.3014, 0.2534, 0.543], ["O", 0.5951, 0.7522, 0.8606], ["Al", 0.3236, 0.2032, 0.6721], ["O", 0.834, 0.596, 0.5778], ["Al", 0.9462, 0.1872, 0.8717], ["Al", 0.214, 0.9337, 0.8211], ["Mg", 0.6078, 0.6152, 0.8991], ["O", 0.4786, 0.4807, 0.8849], ["Al", 0.8868, 0.5611, 0.8235], ["O", 0.1351, 0.6284, 0.4537], ["Al", 0.5406, 0.8469, 0.6023], ["O", 0.9076, 0.7241, 0.6497], ["O", 0.1031, 0.2429, 0.8811], ["Mg", 0.0259, 0.9592, 0.5575], ["O", 0.3768, 0.3733, 0.9907], ["O", 0.337, 0.63, 0.5686], ["Al", 0.0185, 0.5868, 0.7335], ["O", 0.8668, 0.2238, 0.5715], ["O", 0.6279, 0.1209, 0.4477], ["O", 0.6215, 0.6391, 0.4501], ["O", 0.9007, 0.6943, 0.7369]]}, "structure_after_r2scan": {"lattice_angstrom": [[10.99, 0.0, 0.0], [0.0, 10.99, 0.0], [0.0, 0.0, 31.43]], "sites_fractional": [["Si", 0.0278, 0.0293, 0.4426], ["Si", 0.2398, 0.2284, 0.4431], ["Si", 0.0104, 0.5493, 0.4438], ["Si", 0.2473, 0.7206, 0.4379], ["Si", 0.51, 0.0317, 0.4345], ["Si", 0.7312, 0.2257, 0.4375], ["Si", 0.5199, 0.531, 0.4342], ["Si", 0.7187, 0.739, 0.4295], ["Ge", 0.1146, 0.3783, 0.405], ["Si", 0.3714, 0.1373, 0.3926], ["Ge", 0.1295, 0.875, 0.4002], ["Si", 0.3763, 0.6235, 0.3899], ["Ge", 0.627, 0.3759, 0.3963], ["Si", 0.8818, 0.1265, 0.3967], ["Ge", 0.6078, 0.8808, 0.3908], ["Si", 0.8759, 0.6359, 0.3933], ["Si", 0.0015, 0.2537, 0.3524], ["Ge", 0.2509, 0.0006, 0.3506], ["Si", 0.0033, 0.7561, 0.3505], ["Ge", 0.2437, 0.4925, 0.3514], ["Si", 0.5011, 0.2548, 0.3496], ["Ge", 0.7535, 0.0018, 0.3503], ["Si", 0.4949, 0.7495, 0.347], ["Ge", 0.7547, 0.5016, 0.35], ["Si", 0.1236, 0.1264, 0.306], ["Si", 0.3764, 0.3736, 0.306], ["Si", 0.1236, 0.6264, 0.306], ["Si", 0.3764, 0.8736, 0.306], ["Si", 0.6236, 0.1264, 0.306], ["Si", 0.8764, 0.3736, 0.306], ["Si", 0.6236, 0.6264, 0.306], ["Si", 0.8764, 0.8736, 0.306], ["Si", 0.9986, 0.0014, 0.2632], ["Si", 0.2514, 0.2486, 0.2632], ["Si", 0.9986, 0.5014, 0.2632], ["Si", 0.2514, 0.7486, 0.2632], ["Si", 0.4986, 0.0014, 0.2632], ["Si", 0.7514, 0.2486, 0.2632], ["Si", 0.4986, 0.5014, 0.2632], ["Si", 0.7514, 0.7486, 0.2632], ["Ge", 0.1236, 0.3736, 0.2195], ["Si", 0.3764, 0.1264, 0.2195], ["Ge", 0.1236, 0.8736, 0.2195], ["Si", 0.3764, 0.6264, 0.2195], ["Ge", 0.6236, 0.3736, 0.2195], ["Si", 0.8764, 0.1264, 0.2195], ["Ge", 0.6236, 0.8736, 0.2195], ["Si", 0.8764, 0.6264, 0.2195], ["Si", 0.9986, 0.2486, 0.1748], ["Ge", 0.2514, 0.0014, 0.1748], ["Si", 0.9986, 0.7486, 0.1748], ["Ge", 0.2514, 0.5014, 0.1748], ["Si", 0.4986, 0.2486, 0.1748], ["Ge", 0.7514, 0.0014, 0.1748], ["Si", 0.4986, 0.7486, 0.1748], ["Ge", 0.7514, 0.5014, 0.1748], ["Si", 0.1236, 0.1264, 0.1311], ["Si", 0.3764, 0.3736, 0.1311], ["Si", 0.1236, 0.6264, 0.1311], ["Si", 0.3764, 0.8736, 0.1311], ["Si", 0.6236, 0.1264, 0.1311], ["Si", 0.8764, 0.3736, 0.1311], ["Si", 0.6236, 0.6264, 0.1311], ["Si", 0.8764, 0.8736, 0.1311], ["Si", 0.0086, 0.9933, 0.0893], ["Si", 0.2605, 0.2388, 0.0887], ["Si", 0.9969, 0.5053, 0.0876], ["Si", 0.2494, 0.7469, 0.0863], ["Si", 0.5009, 0.9984, 0.0867], ["Si", 0.7493, 0.2499, 0.0901], ["Si", 0.5019, 0.498, 0.0862], ["Si", 0.7479, 0.7467, 0.0864], ["Ge", 0.122, 0.3615, 0.0518], ["Si", 0.3849, 0.1211, 0.0391], ["Ge", 0.1218, 0.8681, 0.0387], ["Si", 0.3769, 0.6249, 0.0425], ["Ge", 0.6248, 0.3626, 0.0414], ["Si", 0.8819, 0.1246, 0.053], ["Ge", 0.6127, 0.862, 0.0414], ["Si", 0.8717, 0.6281, 0.0394], ["Si", 0.9951, 0.2455, 0.008], ["Ge", 0.2828, 0.9678, 0.9957], ["Si", 0.9543, 0.787, 0.9962], ["Ge", 0.2564, 0.4708, 0.0063], ["Si", 0.4772, 0.2715, 0.9935], ["Ge", 0.7545, 0.0059, 0.011], ["Si", 0.4844, 0.7449, 0.9921], ["Ge", 0.7787, 0.4598, 0.9968], ["O", 0.2377, 0.4752, 0.849], ["O", 0.1731, 0.2766, 0.6675], ["O", 0.0911, 0.6344, 0.5575], ["Mg", 0.755, 0.0355, 0.6356], ["O", 0.3506, 0.22, 0.7291], ["O", 0.7227, 0.0892, 0.9645], ["O", 0.8682, 0.1935, 0.6703], ["Al", 0.207, 0.7368, 0.5755], ["O", 0.9974, 0.5292, 0.7816], ["Mg", 0.7013, 0.2409, 0.9319], ["O", 0.6751, 0.2115, 0.6259], ["O", 0.1471, 0.3147, 0.5521], ["O", 0.9073, 0.4092, 0.8409], ["Mg", 0.409, 0.0981, 0.8316], ["Mg", 0.6817, 0.152, 0.8353], ["Al", 0.8907, 0.6722, 0.9026], ["O", 0.3823, 0.8442, 0.9762], ["O", 0.7785, 0.0676, 0.7477], ["Al", 0.7101, 0.8652, 0.8563], ["O", 0.7642, 0.8148, 0.4698], ["O", 0.0333, 0.9612, 0.7855], ["Al", 0.9731, 0.3681, 0.7902], ["Mg", 0.1072, 0.6184, 0.9341], ["Al", 0.6536, 0.9619, 0.7303], ["Mg", 0.5647, 0.0057, 0.5321], ["Mg", 0.5255, 0.3789, 0.5214], ["O", 0.3721, 0.9219, 0.8437], ["Mg", 0.0413, 0.3526, 0.933], ["Mg", 0.2871, 0.8633, 0.9007], ["O", 0.7378, 0.9063, 0.6853], ["O", 0.7448, 0.0241, 0.5248], ["Mg", 0.1113, 0.0731, 0.916], ["O", 0.5162, 0.2547, 0.9435], ["O", 0.8972, 0.9449, 0.6074], ["Al", 0.211, 0.1863, 0.7605], ["O", 0.4911, 0.4421, 0.7721], ["O", 0.3711, 0.6508, 0.7077], ["Mg", 0.5259, 0.6754, 0.6698], ["Mg", 0.3399, 0.8999, 0.513], ["Al", 0.7937, 0.2154, 0.7215], ["O", 0.9637, 0.5171, 0.9186], ["O", 0.8214, 0.8932, 0.8161], ["Al", 0.2652, 0.7333, 0.7527], ["Mg", 0.1926, 0.4866, 0.5683], ["O", 0.6767, 0.0122, 0.8743], ["Mg", 0.4083, 0.4986, 0.8229], ["Mg", 0.0539, 0.134, 0.6677], ["O", 0.5434, 0.6753, 0.9529], ["Mg", 0.3841, 0.9423, 0.6888], ["Mg", 0.6743, 0.4382, 0.7588], ["O", 0.9093, 0.8038, 0.5386], ["Mg", 0.4832, 0.8105, 0.8119], ["O", 0.1311, 0.3006, 0.7929], ["Al", 0.8708, 0.8185, 0.6924], ["O", 0.6497, 0.728, 0.6088], ["Mg", 0.7143, 0.7033, 0.7596], ["O", 0.8713, 0.155, 0.8215], ["O", 0.771, 0.2676, 0.4851], ["O", 0.0025, 0.9177, 0.694], ["Al", 0.494, 0.3221, 0.8896], ["O", 0.1393, 0.1214, 0.4561], ["O", 0.0834, 0.1051, 0.5958], ["Mg", 0.8197, 0.7837, 0.5959], ["Mg", 0.9724, 0.8797, 0.856], ["O", 0.3253, 0.7511, 0.4807], ["Mg", 0.8006, 0.9813, 0.9223], ["O", 0.4581, 0.995, 0.4811], ["Al", 0.0266, 0.2483, 0.5792], ["O", 0.1409, 0.9313, 0.8699], ["Mg", 0.0334, 0.8522, 0.6382], ["Al", 0.5279, 0.166, 0.5999], ["Al", 0.4321, 0.5155, 0.5888], ["O", 0.2, 0.892, 0.5542], ["O", 0.9774, 0.6804, 0.853], ["O", 0.5684, 0.5329, 0.5552], ["O", 0.6379, 0.2811, 0.7188], ["O", 0.9831, 0.3601, 0.619], ["O", 0.2043, 0.5065, 0.6311], ["O", 0.2481, 0.0001, 0.9428], ["O", 0.8706, 0.2785, 0.9087], ["O", 0.2575, 0.8871, 0.7311], ["O", 0.9871, 0.7343, 0.9489], ["Al", 0.8371, 0.9087, 0.5034], ["O", 0.6104, 0.5994, 0.7201], ["Al", 0.7496, 0.1857, 0.5323], ["O", 0.1972, 0.7793, 0.8022], ["O", 0.9129, 0.361, 0.9906], ["O", 0.9423, 0.5526, 0.4897], ["O", 0.999, 0.4998, 0.6871], ["O", 0.3136, 0.2573, 0.4868], ["O", 0.8626, 0.8996, 0.9843], ["Al", 0.1006, 0.4112, 0.6564], ["O", 0.4538, 0.8262, 0.648], ["O", 0.2831, 0.0567, 0.6569], ["O", 0.3702, 0.1302, 0.5676], ["Al", 0.1074, 0.954, 0.7352], ["O", 0.4633, 0.4979, 0.4803], ["O", 0.5428, 0.1508, 0.7948], ["O", 0.3746, 0.3885, 0.5611], ["O", 0.7751, 0.5769, 0.8783], ["O", 0.1965, 0.4776, 0.952], ["O", 0.5844, 0.0051, 0.5992], ["O", 0.6393, 0.2846, 0.8733], ["O", 0.593, 0.2176, 0.5465], ["Mg", 0.589, 0.3567, 0.6588], ["O", 0.2354, 0.6869, 0.8988], ["Al", 0.5113, 0.186, 0.7418], ["O", 0.4837, 0.8372, 0.5479], ["O", 0.1423, 0.6669, 0.7242], ["Mg", 0.457, 0.6625, 0.5167], ["Al", 0.8188, 0.2922, 0.624], ["Mg", 0.229, 0.6497, 0.6686], ["Al", 0.676, 0.5653, 0.5962], ["Al", 0.9427, 0.6412, 0.5361], ["O", 0.5208, 0.5217, 0.6347], ["Mg", 0.9013, 0.5491, 0.6362], ["Al", 0.4679, 0.5796, 0.7451], ["O", 0.2542, 0.0843, 0.8003], ["Mg", 0.3172, 0.5314, 0.9063], ["O", 0.8598, 0.326, 0.7534], ["O", 0.6049, 0.8461, 0.7639], ["O", 0.9461, 0.0429, 0.8948], ["Mg", 0.1545, 0.6473, 0.8408], ["O", 0.726, 0.4362, 0.9437], ["O", 0.7475, 0.443, 0.6308], ["Al", 0.2088, 0.3147, 0.8458], ["O", 0.1132, 0.1127, 0.7258], ["O", 0.3623, 0.2619, 0.8608], ["O", 0.0677, 0.1964, 0.9669], ["Mg", 0.2512, 0.0264, 0.598], ["Al", 0.8328, 0.4318, 0.8957], ["O", 0.7493, 0.5644, 0.7931], ["O", 0.4477, 0.25, 0.6421], ["O", 0.9726, 0.9898, 0.4899], ["O", 0.5274, 0.0464, 0.7127], ["O", 0.3958, 0.6627, 0.7875], ["Al", 0.8828, 0.0202, 0.7901], ["O", 0.1846, 0.7776, 0.6282], ["O", 0.8171, 0.8158, 0.8969], ["Al", 0.2971, 0.2571, 0.5425], ["O", 0.596, 0.7558, 0.8542], ["Al", 0.3173, 0.2066, 0.6717], ["O", 0.8325, 0.5987, 0.5759], ["Al", 0.9412, 0.1863, 0.8705], ["Al", 0.2159, 0.9335, 0.8207], ["Mg", 0.6035, 0.6209, 0.8959], ["O", 0.4751, 0.4844, 0.8834], ["Al", 0.8782, 0.5667, 0.8244], ["O", 0.1355, 0.6291, 0.4511], ["Al", 0.5356, 0.8472, 0.6018], ["O", 0.9065, 0.7267, 0.6475], ["O", 0.0984, 0.244, 0.8794], ["Mg", 0.0186, 0.9649, 0.5572], ["O", 0.3785, 0.3787, 0.9889], ["O", 0.3336, 0.6307, 0.5676], ["Al", 0.9997, 0.6025, 0.7316], ["O", 0.8643, 0.2295, 0.5699], ["O", 0.6245, 0.1228, 0.4452], ["O", 0.6208, 0.6373, 0.4478], ["O", 0.8779, 0.7116, 0.7328]]}, "definitions": "The barrier for holes is the channel's valence edge less the insulator's, and that for electrons is the insulator's conduction edge less the channel's. By our own rule, the glass's valence edge passes over one filled level for every 20 anions, which in oxides usually puts it 0.2 to 0.7 eV under the highest, and with nitrogen can put it further. Its conduction edge passes over up to as many empty levels that are spread over fewer than ten atoms.", "run_times": ["r²SCAN and HSE06 on the channel's crystal in our DFT code (8 atoms): 120 s on 16 vCPUs (Intel Xeon).", "melt, quench and vibrations of the glass with PET-MAD, 6 runs (126 atoms): 1,269 to 2,663 s each on 4 vCPUs (AMD EPYC, Intel Xeon).", "r²SCAN relaxation of the glass in our DFT code, 6 runs (126 atoms): 90 to 244 s each on 16 vCPUs (AMD EPYC, Intel Xeon).", "levels of the glass in our DFT code, once with HSE06 and twice with dielectric-dependent PBE0, 6 runs (126 atoms): 185 to 324 s each on 16 vCPUs (AMD EPYC).", "melt and quench of the insulator on the channel with PET-MAD, 10 runs (248 atoms): 538 to 3,860 s each on 16 vCPUs (AMD EPYC, Intel Xeon).", "r²SCAN relaxation of the stack in our DFT code, 10 runs (248 atoms): 122 to 525 s each on 16 vCPUs (AMD EPYC, Intel Xeon)."]}